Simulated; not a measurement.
{"formula": "Mg2Al2Se5", "space_group": "P-3m1", "property": "quasiparticle band gap", "method": {"name": "G₀W₀ from r²SCAN, without phonons or spin–orbit coupling, but for the values that name the coupling", "program": "dft", "known_error": "In our tests on 44 semiconductors without heavy atoms, none an oxide, G₀W₀ from r²SCAN missed the measured band gap by 0.15 eV on average, and was more often too wide."}, "notes": ["For the gap with spin–orbit coupling, each band edge is moved as the coupling moves it in r²SCAN.", "Excitons absorb light below this gap: by some tens of meV in a covalent semiconductor, by up to several tenths of an eV in an oxide, and by 1 to 4 eV where molecular ions or separate groups, such as NO₂⁻ or VO₄³⁻, hold them.", "The DFT code gives the quasiparticle levels, and our own scripts extrapolate them in plane waves and k-points and interpolate them onto a denser mesh of k-points."], "values": {"band_gap_eV": 2.89, "gap_type": "direct", "valence_top_at": "Γ", "conduction_bottom_at": "Γ", "least_direct_gap_eV": 2.89, "numerical_error_eV": 0.06, "quasiparticle_weight_at_valence_top": 0.79, "quasiparticle_weight_at_conduction_bottom": 0.81, "gap_between_the_same_states_in_r²SCAN_eV": 1.85, "gap_between_the_same_states_with_bare_exchange_eV": 8.1, "band_gap_with_spin_orbit_eV": 2.76, "least_direct_gap_with_spin_orbit_eV": 2.76}, "structure": {"cell": {"a": 3.873, "c": 16.034}, "sites": [["Mg", "2d", "1/3", "2/3", 0.099], ["Al", "2d", "1/3", "2/3", 0.67], ["Se", "1a", 0, 0, 0], ["Se", "2d", "1/3", "2/3", 0.3956], ["Se", "2d", "1/3", "2/3", 0.8126]], "relaxed_in": "r²SCAN+rVV10", "starting_structure": "a calculated one from the Materials Project"}, "ground_state": {"method": "r²SCAN+rVV10", "program": "dft", "energy_above_hull_meV_per_atom": 17, "band_gap_eV": 1.82, "magnetic_order": "none"}, "notes_on_the_results": {"notes": ["G₀W₀ starts from r²SCAN without rVV10, whose gap on this structure is 1.85 eV.", "On 36 k-points, with the screening and the empty bands cut off at 100 eV, G₀W₀'s gap is an unconverged 2.80 eV. Extrapolating the mesh, from 16 and 36 points, changes that by 0.00 eV. Extrapolating the basis, by runs with harder PAW files and cutoffs of up to 260 eV on a coarser mesh, and by a remainder that is fitted to higher cutoffs in small cells, changes it by +0.09 eV. An edge lies between the mesh's points, where the correction is interpolated. The numerical error is about ±0.06 eV, mostly from the basis."]}, "run_times": {"this_property": ["G₀W₀@r²SCAN quasiparticle energies with their ground state, 5 runs (9 atoms): from 10 s (4 k-points, 526 bands, 100 eV screening cutoff) to 32 s (4 k-points, 1,063 bands, 165 eV screening cutoff) on 4 vCPUs (AMD EPYC), summing to 1.7 min.", "G₀W₀@r²SCAN quasiparticle energies with their ground state (9 atoms, 4 k-points, 2,044 bands, 260 eV screening cutoff): 22 s on 16 vCPUs (AMD EPYC).", "r²SCAN+rVV10 single point with band energies (9 atoms, 72 k-points, bands at 7 k-points): 7 s on 4 vCPUs (AMD EPYC).", "r²SCAN single point, 2 runs (9 atoms): 9 s (72 k-points) and 9 s (225 k-points) on 4 vCPUs (AMD EPYC).", "r²SCAN single point with band energies, 2 runs (9 atoms, 72 k-points): 9 s (bands at 3 k-points) and 12 s (bands at 55 k-points) on 4 vCPUs (AMD EPYC).", "r²SCAN+SOC single point with band energies (9 atoms, 72 k-points, with a search for the band edges over many further k-points): 10 s on 16 vCPUs (Intel Xeon).", "Together these used 19 vCPU-minutes."]}}